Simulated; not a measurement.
{"formula": "Ir2SnGe", "space_group": "Pmmn", "property": "optical response and colour of a metal", "method": {"name": "r²SCAN", "program": "dft", "known_error": "In our tests on 21 metals, its reflectance near 633 nm missed the measured one by 4 percentage points in the median, but by 19 to 28 in copper, TiN and AuAl₂, and in an earlier test by 38 in VN."}, "notes": ["The spectrum is that of independent particles, without local fields or spin–orbit coupling. The free electrons' damping isn't calculated, but taken as 0.1 eV. The transitions between bands are smeared by 0.1 eV, and their lifetimes, which would smooth peaks and dips, are left out.", "A reflectance is a flat surface's at normal incidence, and the colour is that of its mirror reflection in daylight. They and ε are means over polarisations. The film is free-standing and has that mean ε, and the sunlight is AM1.5G. The sphere is far smaller than the wavelength, and a value for a range is a mean over photon energy.", "The lowest plasmon is taken as the first energy at which ε₁ rises through zero with an ε₂ under 2, or under 5 if that zero is sharp. The strongest peak of energy loss can lie far higher. Over 8 eV ε₁ often grazes zero, so the plasmon can be many eV wide, and another zero could have counted. Its energy hasn't been tested against measurement."], "values": {"unscreened_plasma_energy_of_free_electrons_eV": 5.6, "least_unscreened_plasma_energy_over_polarisations_eV": 4.55, "polarisation_of_plasmon_and_onset": "along a", "lowest_plasmon_eV": 19.65, "interband_onset_eV": null, "reflectance_percent": {"450 nm": 48, "550 nm": 52, "633 nm": 54, "650 nm": 55}, "permittivity_at_633_nm": {"ε1": -3.3, "ε2": 18}, "interband_ε2": {"0.5 eV": 19, "0.75 eV": 9.6, "1 eV": 18, "1.25 eV": 26, "1.5 eV": 25, "2 eV": 17, "3 eV": 9.7, "5 eV": 12}, "plasmonic_quality_−ε1/ε2_at_633_nm": 0.18, "colour_CIELAB": {"L*": 77, "a*": -1, "b*": 4, "C*": 4}, "sunlight_absorbed_by_an_opaque_piece_percent": 43, "daylight_through_a_10_nm_film_percent": 27, "width_of_hyperbolic_range_eV": 0.0, "absorption_of_a_small_sphere_in_water_um2_per_um3": {"400 to 700 nm": 17, "700 to 1350 nm": 5.9}, "mean_interband_ε2_from_800_to_2500_nm": 19}, "structure": {"origin_choice": 2, "cell": {"a": 3.84, "b": 5.647, "c": 6.466}, "sites": [["Ir", "4e", 0.25, 0.5012, 0.2112], ["Sn", "2a", 0.25, 0.25, 0.5758], ["Ge", "2b", 0.25, 0.75, 0.8939]], "relaxed_in": "r²SCAN", "starting_structure": "a calculated one from the Open Quantum Materials Database"}, "ground_state": {"method": "r²SCAN", "program": "dft", "energy_above_hull_meV_per_atom": 8, "magnetic_order": "none"}, "notes_on_the_results": {"notes": ["The free electrons' plasma energy is 5.60 eV (6.3 along a, 4.5 along b and 5.8 along c). The plasmon is given for light polarised along a, where the crystal conducts best. That polarisation's ε₁ first rises through zero at 0.97 eV, but with an ε₂ of 28 that is too damped to count as a plasmon. The lowest zero that is sharp, or has little loss, is the plasmon at 19.65 eV.", "Up to 8 eV, the mean ε₂ of the transitions between bands has local peaks of 26 at 1.4 eV and 14 at 5.5 eV. For light polarised along a, the ε₂ of the transitions between bands is already over 1 at 0.3 eV, the lowest energy that is looked at, so no onset is given. A clear window, in which it stays under 1 just above the plasmon, is looked for only where the plasmon lies under 5 eV.", "At 633 nm, by axis, ε is −9.8 + 25i along a, 3.6 + 12i along b and −3.6 + 17i along c. Depending on the polarisation, it reflects 65% along a, 42% along b and 56% along c, a contrast of 24 points by the unrounded values.", "Between 0.5 and 5 eV, a small sphere of it in water absorbs with its most prominent peak at 4.08 eV, where its cross-section for each volume is 34 μm² per μm³ and ε is 0.94 + 7.3i for the polarisation that absorbs most. The sphere's plasmon needs ε₁ near −3.5 and a small ε₂.", "From 0.98 eV to 3.74 eV, ε₁ is negative for one polarisation and positive for another, and that is the widest of several such stretches. But to count as hyperbolic it has to be larger in size than ε₂ in both, and no such range is 0.05 eV wide. Within that stretch it comes nearest at 2.58 eV, where ε is −7.1 + 13i along a, 5.4 + 9.5i along b and −4.1 + 16i along c.", "The remaining notes are on the crystal's structure and ground state.", "The crystal's relaxation began in space group P2_1/m with 8 atoms in the primitive cell, and ended within 0.03 Å of the higher symmetry of space group Pmmn.", "The crystal lies 8 meV per atom above another structure of this formula, one built by analogy with a form of Rh₂SnGe, in space group P2_1/c."]}, "run_times": {"this_property": ["r²SCAN single point with independent-particle optics (8 atoms, 420 k-points, 210-point k-mesh for the optics, 126 bands, k·p interpolation between the k-points): 1.7 min on 4 vCPUs (AMD EPYC)."]}}